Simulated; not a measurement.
{"formula": "CsNa2Te2", "space_group": "P2_1/m", "property": "plasma frequency and Fermi velocity", "method": {"name": "r²SCAN+rVV10", "program": "The DFT code and BoltzTraP2 26.3.1", "known_error": "In our tests on 28 metals, its plasma frequencies missed the measured ones by 13% in the median and were mostly too high, most of all in the magnets Fe and FeSn, at 1.7 and 2.6 times the measured."}, "caution": "Some of these results are doubtful; see the notes after them.", "structure": {"cell": {"a": 5.304, "b": 5.623, "c": 12.427, "beta": 94.45}, "sites": [["Cs", "2e", 0.2152, 0.25, 0.2713], ["Na", "2e", 0.3554, 0.25, 0.872], ["Na", "2e", 0.7497, 0.25, 0.4985], ["Te", "2e", 0.2728, 0.25, 0.6273], ["Te", "2e", 0.8926, 0.25, 0.9971]], "relaxed_in": "r²SCAN+rVV10", "starting_structure": "a calculated one from the Alexandria database"}, "values": {"plasma_frequency_eV": null, "rms_fermi_velocity_1e5_m_per_s": null, "resistivity_times_mean_free_path_1e-16_ohm_m2": null}, "ground_state": {"method": "r²SCAN+rVV10", "program": "dft", "energy_above_hull_meV_per_atom": 51, "magnetic_order": "none"}, "notes_on_the_results": {"notes": ["The sums over the Fermi surface are at 300 K, without spin–orbit coupling. The plasma frequency is Drude's, unscreened. All electrons are taken to have one mean free path λ, which isn't calculated. Correlations that make electrons heavier are left out. The figures below failed a check, so they are only a guide, and aren't given as values.", "The plasma frequency is 3.71 eV along b, 0.51 along a and 0.14 normal to the ab plane, with a root mean square of 2.17. The root-mean-square velocity is 11.3 × 10⁵ m/s. On their own k-mesh, these sums have 0.052 states per eV and atom at the Fermi level.", "The resistivity times λ is 43.5 × 10⁻¹⁶ Ω m² along b, 1600 along a and 25000 normal to the ab plane, with a harmonic mean of 127. A product of over 999 isn't given as a value, since it is only rough, and the k-mesh's noise can make it far too low.", "A plasma frequency under 0.2 eV may be mostly the k-mesh's noise.", "These figures fail our check of the slopes at some points, where the interpolated ones are about 8% too steep."]}, "run_times": {"this_property": ["r²SCAN+rVV10 single point with band energies, 15 runs (10 atoms, 120 k-points): from 11 s (bands at 167 k-points) to 2.6 min (bands at 2,372 k-points) on 16 vCPUs, summing to 16 min.", "BoltzTraP2, band interpolation and Boltzmann transport, 4 runs (10 atoms, 2 bands): from 2 s (66 irreducible k-points) to 9 s (1,224 irreducible k-points) on 4 vCPUs (AMD EPYC), summing to 15 s.", "BoltzTraP2, band interpolation and Boltzmann transport, 2 runs (10 atoms, 2 bands): 20 s (3,301 irreducible k-points) and 3.5 min (9,488 irreducible k-points) on 32 vCPUs (AMD EPYC).", "Together these used 6.2 vCPU-hours."]}}